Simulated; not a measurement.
{"formula": "PtInGa", "space_group": "Pnma", "property": "electric field gradients and quadrupole couplings", "method": {"name": "r²SCAN", "program": "dft", "known_error": "These runs use's own PAW data, which differ from the ground state's."}, "notes": ["The gradients are for atoms at rest. Vzz is the tensor's principal value of largest size. A coupling is the size of eQVzz/h, for the isotope's tabulated quadrupole moment Q (Stone, IAEA, INDC(NDS)-0833, 2021).", "Spin–orbit coupling is left out, which can move the gradients at and beside Pt and In. In our tests it moved some heavy elements' by next to nothing, and Bi's in Bi₂Se₃ by over half.", "We haven't compared a gradient at Pt with measurement, so the known error doesn't cover it."], "caution": "Some of these results are doubtful; see the notes after them.", "values": {"sites": {"Pt": {"Vzz_1e21_V_per_m2": -4.64, "asymmetry": 0.95, "Vzz_axis": "towards a neighbouring In"}, "In": {"Vzz_1e21_V_per_m2": -2.76, "asymmetry": 0.18, "isotope": "115In", "quadrupole_coupling_size_MHz": 51.6, "highest_NQR_line_MHz": 8.57}, "Ga": {"Vzz_1e21_V_per_m2": 2.24, "asymmetry": 0.03, "isotope": "69Ga", "quadrupole_coupling_size_MHz": 9.25, "highest_NQR_line_MHz": 4.63}}}, "structure": {"cell": {"a": 8.858, "b": 4.357, "c": 6.128}, "sites": [["Pt", "4c", 0.1202, 0.25, 0.2213], ["In", "4c", 0.3768, 0.25, 0.9902], ["Ga", "4c", 0.3705, 0.25, 0.4876]], "relaxed_in": "r²SCAN", "starting_structure": "a calculated one from the Alexandria database"}, "ground_state": {"method": "r²SCAN", "program": "dft", "energy_above_hull_meV_per_atom": 38, "magnetic_order": "none"}, "notes_on_the_results": {"notes": ["At Pt, a coarser mesh of k-points changes the gradient by 17%.", "By Löwdin's projections in the DFT code, Pt's d orbitals hold 9.06 electrons, and dxy + dx²−y² − (dxz + dyz)/2 − dz² is −0.01, with z along the axis of Vzz. These counts move charge from anions to cations, so they compare only between sites with like neighbours, and to about 0.03 electron. A positive imbalance makes Vzz more positive, but uneven p orbitals, which aren't counted, often outweigh it.", "The gradient at Pt is what is left of large parts that cancel.", "At In and Ga, a coarser mesh of k-points may change the gradient by up to a quarter, or by 0.04 × 10²¹ V/m² where it is small.", "Where the asymmetry is near 1, Vzz's sign and axis say little."]}, "run_times": {"this_property": ["r²SCAN single point with electric field gradients (12 atoms, 800 k-points): 92 s on 4 vCPUs (Intel Xeon).", "r²SCAN single point with electric field gradients on a coarser k-mesh as a check (12 atoms, 360 k-points): 21 s on 4 vCPUs (Intel Xeon).", "r²SCAN single point (12 atoms, 360 k-points): 55 s on 4 vCPUs (AMD EPYC).", "Together these used 11 vCPU-minutes."]}}